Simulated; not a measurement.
{"formula": "C2H10Li2N2O8S2", "space_group": "C2/c", "property": "lattice thermal conductivity", "of": {"temperature_K": 300}, "method": {"name": "the phonons' Boltzmann equation with three-phonon, four-phonon and isotope scattering, and wave-like tunnelling between branches, on forces from r²SCAN+rVV10", "program": "The DFT code, phono3py 4.13 and FourPhonon 1.3, with our own scripts for the force constants", "known_error": "In our tests near 300 K, some in PBEsol, crystals that were too anharmonic for this method or had imaginary modes came out at 0.3 to 4 times the measured value."}, "notes": ["An element's sites are numbered in the order in which the structure lists them.", "Wavevectors q are in the reciprocal axes of the conventional cell.", "The remaining notes are on the crystal's structure and ground state.", "The gap in r²SCAN+rVV10 is typically 20 to 30% too narrow, by our tests."], "caution": "Some of these results are doubtful; see the notes after them.", "structure": {"cell": {"a": 18.25, "b": 4.819, "c": 10.123, "beta": 99.85}, "sites": [["Li", "8f", 0.2469, 0.0544, 0.1494], ["C", "8f", 0.0127, 0.4904, 0.0753], ["O", "8f", 0.0883, 0.0312, 0.7872], ["O", "8f", 0.1592, 0.0262, 0.0133], ["O", "8f", 0.1639, 0.3658, 0.3674], ["O", "8f", 0.2234, 0.0637, 0.8225], ["N", "8f", 0.0948, 0.4855, 0.6068], ["H", "8f", -0.0024, 0.2912, 0.1148], ["H", "8f", 0.0111, 0.3424, 0.8726], ["H", "8f", 0.113, 0.2926, 0.5827], ["H", "8f", 0.1134, 0.4844, 0.2083], ["H", "8f", 0.1198, 0.3655, 0.0561], ["S", "8f", 0.1574, 0.0576, 0.3705]], "relaxed_in": "r²SCAN+rVV10", "starting_structure": "a measured one from the Crystallography Open Database"}, "values": {"conductivity_W_per_m_K": null}, "ground_state": {"method": "r²SCAN+rVV10", "program": "dft", "energy_above_hull_meV_per_atom": 52, "magnetic_order": "none"}, "notes_on_the_results": {"notes": ["The conductivity isn't settled, since the calculation gives its phonons a mean width of 12.6% of their frequencies, which is too wide for the method, whose limit is 8%. That width may be the method's error, since the crystal has stiff bonds, with phonons up to 3293 cm⁻¹, and where such bonds swing, as in a molecular ion, this method can overstate four-phonon scattering. Without four-phonon scattering, whose calculated rates are unsure once they are so high, the mean width would be 2.0%. The fitted force constants give no imaginary phonon.", "Much of the heat would pass by tunnelling between modes, which this method overestimates in a crystal of weakly bound layers, chains or molecules. The solution itself came to 1.91 W/(m K), as a mean over directions. That and the figures below may be far off, and count as no values. In our tests, crystals that were too anharmonic mostly came out at 0.4 to 0.9 times their measured conductivities, but CuI at 4 times. The force constants were fitted to the forces in 70 randomly displaced supercells, with Born charges found by perturbation theory with r²SCAN.", "By direction, the solution came to 1.23 W/(m K) along a, 2.51 along b and 2.00 along c. The lowest isn't settled, since much of it is tunnelling between modes, which this method overestimates across weakly bound layers or chains.", "The heat capacity is 2.14 MJ/(m³ K). In displacements as large as classical thermal motion's, the cubic forces are 14% of the harmonic ones. The strongest bonds set that figure, which says little of a loosely held atom. Over all the modes, most of which carry little heat, the phonons' widths are on average 12.6% of their frequencies, and would be 2.0% without four-phonon scattering. Four-phonon collisions make 37% of the scattering of those that carry the heat.", "Half of the heat is carried by phonons below 56 cm⁻¹, and nine tenths below 105, in a spectrum that reaches 3293 and whose widest gap runs from 1675 to 3036. Half is carried by free paths of over 11 nm, in modes that hold 0.75% of the heat capacity. Half is carried by phonons that are faster than 2.8 km/s, and half by those that live longer than 3.7 ps. These medians follow whichever modes still carry the heat, so more scattering can raise them.", "By frequency, 26% of the heat is carried below 40 cm⁻¹, and from there, in steps of 20 cm⁻¹, the shares are 29, 27, 6, 4, 1, 1 and 0%, with 5% above 180. By branch, counted from the lowest at each wavevector, the first 6 carry 31, 25, 24, 3, 2 and 2%, and the other 150 together 12%.", "These are the 8 modes with the largest shares of the heat on this mesh of 90 wavevectors, each with its number of equivalent wavevectors, its frequency, speed and lifetime, and their joint share: branch 3 at q = (1/3, 0, 0), ×2, 31 cm⁻¹, 5.0 km/s, 14 ps, 6.3%; branch 1 at q = (0, 0, 1/3), ×2, 35 cm⁻¹, 3.2 km/s, 11 ps, 4.7%; branch 3 at q = (0, 1/5, 0), ×2, 74 cm⁻¹, 4.7 km/s, 3.8 ps, 4.4%; branch 3 at q = (0, 0, 1/3), ×2, 62 cm⁻¹, 4.9 km/s, 4.1 ps, 4.1%; branch 1 at q = (1/3, 0, 1/3), ×2, 38 cm⁻¹, 2.7 km/s, 16 ps, 3.9%; branch 2 at q = (1/3, 1/5, 0), ×4, 49 cm⁻¹, 3.1 km/s, 3.5 ps, 3.0%; branch 2 at q = (0, 1/5, 1/3), ×4, 56 cm⁻¹, 3.1 km/s, 4.3 ps, 3.0%; branch 2 at q = (1/3, 1/5, −1/3), ×4, 55 cm⁻¹, 2.9 km/s, 4.7 ps, 2.7%. The modes nearest Γ also stand for the longer waves that the mesh misses, so their shares, and those of the lowest frequencies, depend on the mesh. The four-phonon rates are sampled at random, so the lifetime and share of a mode that is scattered mostly that way can be far off.", "It would be 47% higher without four-phonon scattering, the same with one isotope of each element, and the same by relaxation times. Tunnelling between modes gives 48% of it, or 0.92 W/(m K), which is left out of the shares of the heat above. Our own correction for the longest sound waves, which phono3py's mesh samples poorly, gives 10% of the conductivity. In grains of 100 nm, whose walls scatter every phonon, it is 1.76 W/(m K), or 92% as much. That includes 0.92 W/(m K) of tunnelling, which was calculated again with the walls' scattering added to the modes' widths. Of the heat in those grains, tunnelling aside, half is carried below 58 cm⁻¹ and nine tenths below 113, and the lowest three branches carry 77%. Tunnelling isn't calculated again for the mean values without four-phonon scattering and with one isotope of each element, but is held at 0.92 W/(m K).", "By the fitted force constants, the lowest optical mode at Γ is 78 cm⁻¹, with 68% of its kinetic energy on O (35% on O4 and 11% on O3) and 26% on S; and the lowest mode of the waves that double the cell, at the zone-boundary point q = (1, 0, 0), is 38 cm⁻¹, moving the atoms mostly along b, with 54% of its kinetic energy on O (15% on O2 and 15% on O4) and 27% on S. Under 40 cm⁻¹ the fit can be off by tens of cm⁻¹, and can hide a weak instability. A mode can be low because its atoms are heavy, so these shares needn't show which atom is held most loosely.", "At 300 K its phonons are strongly damped. Heat then also shifts their frequencies, which is left out, and can change the value by a third or more. The widths and the four-phonon share may be too high, and the conductivity too low, since the crystal has stiff bonds, with phonons up to 3293 cm⁻¹, and where such bonds swing, as in a molecular ion, this method can overstate four-phonon scattering. Hydrogen's zero-point motion is large, and its effect on the force constants is left out. In our test, r²SCAN gave LiH 1.5 times its measured conductivity, and NaH 3 times a pressed pellet's.", "A separate calculation of its harmonic spectrum, by frozen waves, found no imaginary mode at its own wavevectors."]}, "run_times": {"this_property": ["Drawing of randomly displaced supercells: 11 s on 4 vCPUs (Intel Xeon).", "r²SCAN+rVV10 single point, 74 runs: from 6 s (260 atoms, 1 k-point) to 75 s (260 atoms, 4 k-points) on 16 vCPUs, summing to 23 min.", "r²SCAN DFPT permittivity and Born charges with their ground state (52 atoms, 25 k-points, further k-points of its own for the field's response): 41 s on 16 vCPUs (Intel Xeon).", "phono3py and FourPhonon, phonon Boltzmann transport with three-phonon scattering and randomly sampled four-phonon processes, after a fit of force constants to given forces (52 atoms, 90 three-phonon q-points): 28 min on 16 vCPUs (Intel Xeon).", "Together these used 14 vCPU-hours."]}}